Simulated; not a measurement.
{"formula": "C2O2Cl2", "space_group": "Pbca", "property": "electric field gradients and quadrupole couplings", "method": {"name": "r²SCAN+rVV10", "program": "dft", "known_error": "In our tests on 74 crystals, 83 quadrupole couplings of various elements lay typically 10% from the measured ones, and within 25% four times in five, though small ones can be far off."}, "notes": ["The gradients are for atoms at rest. Vzz is the tensor's principal value of largest size. A coupling is the size of eQVzz/h, for the isotope's tabulated quadrupole moment Q (Stone, IAEA, INDC(NDS)-0833, 2021).", "The remaining notes are on the crystal's structure and ground state.", "In a crystal of molecules, the gap in r²SCAN+rVV10 was typically 35 to 45% narrower than by G₀W₀ in our tests."], "caution": "Some of these results are doubtful; see the notes after them.", "structure": {"cell": {"a": 6.029, "b": 5.856, "c": 11.811}, "sites": [["C", "8c", 0.0213, 0.0684, 0.055], ["O", "8c", 0.1183, 0.2445, 0.0593], ["Cl", "8c", 0.0902, 0.0688, 0.8277]], "relaxed_in": "r²SCAN+rVV10", "starting_structure": "a calculated one from the Materials Cloud three-dimensional crystals database, as copied in the data set Massive Atomic Diversity"}, "values": {"sites": {"C": {"Vzz_1e21_V_per_m2": -3.36, "asymmetry": 0.84}, "O": {"Vzz_1e21_V_per_m2": -15.5, "asymmetry": 0.42, "isotope": "17O", "quadrupole_coupling_size_MHz": 9.58, "highest_NQR_line_MHz": 2.78}, "Cl": {"Vzz_1e21_V_per_m2": 32.1, "asymmetry": 0.39, "Vzz_axis": "towards a neighbouring C", "isotope": "35Cl", "quadrupole_coupling_size_MHz": 63.4, "highest_NQR_line_MHz": 32.5}}}, "ground_state": {"method": "r²SCAN+rVV10", "program": "dft", "energy_above_hull_meV_per_atom": 167, "magnetic_order": "none"}, "notes_on_the_results": {"notes": ["By Löwdin's projections, Cl's p orbital along the axis of Vzz holds 1.29 electrons, and the two across it 1.89 each on average. These counts move charge from anions to cations, so they compare only between sites with like neighbours, and to about 0.03 electron. In our tests such counts followed large changes of a gradient, but not always those of about 10%.", "Where the asymmetry is near 1, Vzz's sign and axis say little."]}, "run_times": {"this_property": ["r²SCAN+rVV10 single point with electric field gradients (24 atoms, 100 k-points): 9 s on 16 vCPUs (AMD EPYC).", "r²SCAN+rVV10 single point (24 atoms, 100 k-points): 9 s on 16 vCPUs (AMD EPYC).", "Together these used 4.8 vCPU-minutes."]}}